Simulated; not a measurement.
{"material": "amorphous Ca₀.₆Si₀.₄O₁.₄ on Si", "family": "amorphous insulators on silicon, germanium and other cubic channels", "design": {"channel": "Si", "host": "Ca", "guest": "Si", "share": 0.4, "nitrogen": 0}, "what": "one periodic stack of amorphous Ca₀.₆Si₀.₄O₁.₄ and Si(001), with two interfaces", "formula": "Ca31O89Si109", "method": "A stack is periodic, with two abrupt interfaces on Si(001), and has no native oxide, interlayer, hydrogen or fixed charge. The insulator has just enough extra anions to take the electrons of the faces' cut bonds. The insulator was melted and quenched between the faces by the learned potential PET-MAD, with every mass set to 25 u, under restraints that keep the channel whole, its back bonds free of anions, the anions apart and the film unpolarised. Then r²SCAN relaxed it for up to about eight steps at one k-point, with the channel's inner planes held, and lined up the two sides by the potentials at their atoms. The insulator's edges are medians over 6 cells of the glass alone, which PET-MAD quenched and r²SCAN relaxed. They are from PBE0 with 1/ε∞ of exact exchange, in one snapshot of PET-MAD's zero-point and 300 K vibrations. The channel's edges are HSE06's at r²SCAN's lattice, with the valence edge raised as spin–orbit coupling raises r²SCAN's. The code is our DFT code, but for the channel's lattice and spin–orbit shift and the glass's ε∞, which are VASP's.", "check_against_measurements": {"summary": "This method failed its check, against internal photoemission from one group on 12 channels and photoemission from seven groups on silicon. Between channels, a change in the insulator's conduction edge over the channel's valence edge was 0.68 eV off (root mean square), where 0.5 was allowed and predicting no change gives 0.70. A change of insulator was 0.69 eV off for electrons, against 0.64, and 0.87 for holes, against 0.92. Without silica, both were about twice as far off as predicting no change. Against internal photoemission, the conduction edges of insulators other than silica lay 0.5 eV too low on silicon, on average, and 0.5 eV too high on germanium. Barriers for holes were 0.7 eV too high on average, and Al₂O₃'s and HfO₂'s on silicon 0.9 to 2.3 eV too high. Nine of the alloy channels weren't compared, SiGe among them. The channel's gap, which the barrier for electrons subtracts, is unchecked, as are the density, the permittivity and the bonds.", "properties": {}}, "caveats": ["The potential feels no long-range field, and it sets where the ions near the interface end up, and so the interface's dipole. Melting eight pairs again in r²SCAN moved their mean barriers by up to 0.7 eV, and the standard errors leave that out.", "A stack has a gap if r²SCAN gives it over 0.3 eV at its one k-point. The others are averaged in, and the mean is unsound if they are the majority.", "By our own rule, a cell is partly crystallised if its cations' strongest Bragg peak is over half a perfect crystal's. Glassy ones have 0.15 to 0.4 of it, and some lie between.", "The hybrid's gaps of these glasses can miss those of real films by about 2 eV either way. Silica's is 9.9 eV against a measured 8.9 (Afanas'ev and Stesmans, 2000)."], "this_stack": {"electron_barrier_ev": 1.799, "hole_barrier_ev": 3.859, "r2scan_gap_at_one_k_point_ev": 1.259}, "mean_of_all_stacks": {"electron_barrier_ev": 1.886, "hole_barrier_ev": 3.772, "percent_with_a_gap": 100.0}, "partly_crystallised": false, "strongest_bragg_peak_of_the_cations": 0.184, "mean_atom_of_the_channel_faces": {"bonds_to_insulator_anions": 2.0, "bonds_to_insulator_cations": 0.0, "bonds_along_the_face": 0.0, "share_with_under_four_bonds": 0.0}, "largest_force_left_ev_angstrom": 0.102, "quench_ps": 14.1, "structure_from_learned_potential": {"lattice_angstrom": [[10.88, 0.0, 0.0], [0.0, 10.88, 0.0], [0.0, 0.0, 33.37]], "sites_fractional": [["Si", 0.0284, 0.0391, 0.4099], ["Si", 0.2461, 0.2432, 0.4052], ["Si", 0.0334, 0.5186, 0.405], ["Si", 0.23, 0.7366, 0.406], ["Si", 0.5364, 0.02, 0.4087], ["Si", 0.7304, 0.2432, 0.4116], ["Si", 0.5335, 0.536, 0.4094], ["Si", 0.7547, 0.7404, 0.4084], ["Si", 0.1395, 0.3812, 0.3643], ["Si", 0.3834, 0.121, 0.3688], ["Si", 0.1239, 0.8844, 0.3683], ["Si", 0.3807, 0.6316, 0.3677], ["Si", 0.6294, 0.384, 0.369], ["Si", 0.8781, 0.138, 0.3698], ["Si", 0.6417, 0.8799, 0.3676], ["Si", 0.8823, 0.6227, 0.3665], ["Si", 0.0037, 0.256, 0.3266], ["Si", 0.2538, 0.0019, 0.3268], ["Si", 0.0012, 0.7557, 0.3266], ["Si", 0.2605, 0.5075, 0.325], ["Si", 0.5025, 0.2547, 0.3278], ["Si", 0.7591, 0.0082, 0.3267], ["Si", 0.506, 0.7579, 0.3271], ["Si", 0.7539, 0.5013, 0.3261], ["Si", 0.125, 0.125, 0.2853], ["Si", 0.375, 0.375, 0.2853], ["Si", 0.125, 0.625, 0.2853], ["Si", 0.375, 0.875, 0.2853], ["Si", 0.625, 0.125, 0.2853], ["Si", 0.875, 0.375, 0.2853], ["Si", 0.625, 0.625, 0.2853], ["Si", 0.875, 0.875, 0.2853], ["Si", 0.0, 0.0, 0.2445], ["Si", 0.25, 0.25, 0.2445], ["Si", 0.0, 0.5, 0.2445], ["Si", 0.25, 0.75, 0.2445], ["Si", 0.5, 0.0, 0.2445], ["Si", 0.75, 0.25, 0.2445], ["Si", 0.5, 0.5, 0.2445], ["Si", 0.75, 0.75, 0.2445], ["Si", 0.125, 0.375, 0.2038], ["Si", 0.375, 0.125, 0.2038], ["Si", 0.125, 0.875, 0.2038], ["Si", 0.375, 0.625, 0.2038], ["Si", 0.625, 0.375, 0.2038], ["Si", 0.875, 0.125, 0.2038], ["Si", 0.625, 0.875, 0.2038], ["Si", 0.875, 0.625, 0.2038], ["Si", 0.0, 0.25, 0.163], ["Si", 0.25, 0.0, 0.163], ["Si", 0.0, 0.75, 0.163], ["Si", 0.25, 0.5, 0.163], ["Si", 0.5, 0.25, 0.163], ["Si", 0.75, 0.0, 0.163], ["Si", 0.5, 0.75, 0.163], ["Si", 0.75, 0.5, 0.163], ["Si", 0.125, 0.125, 0.1223], ["Si", 0.375, 0.375, 0.1223], ["Si", 0.125, 0.625, 0.1223], ["Si", 0.375, 0.875, 0.1223], ["Si", 0.625, 0.125, 0.1223], ["Si", 0.875, 0.375, 0.1223], ["Si", 0.625, 0.625, 0.1223], ["Si", 0.875, 0.875, 0.1223], ["Si", 0.9995, 0.0013, 0.0797], ["Si", 0.2534, 0.2456, 0.0826], ["Si", 0.0041, 0.4966, 0.0816], ["Si", 0.2468, 0.7545, 0.0805], ["Si", 0.506, 0.9959, 0.0824], ["Si", 0.7505, 0.2493, 0.0795], ["Si", 0.4996, 0.5013, 0.0783], ["Si", 0.7548, 0.7444, 0.0807], ["Si", 0.1219, 0.359, 0.0425], ["Si", 0.386, 0.1276, 0.0432], ["Si", 0.1327, 0.8876, 0.0373], ["Si", 0.3658, 0.6287, 0.0386], ["Si", 0.6357, 0.3823, 0.0362], ["Si", 0.8636, 0.111, 0.0371], ["Si", 0.6289, 0.8693, 0.041], ["Si", 0.8881, 0.6256, 0.0395], ["Si", 0.9838, 0.2461, 0.9999], ["Si", 0.2906, 0.9934, 0.9981], ["Si", 0.985, 0.7814, 0.9993], ["Si", 0.2354, 0.4909, 0.0026], ["Si", 0.5319, 0.225, 0.0014], ["Si", 0.7288, 0.992, 0.9919], ["Si", 0.4851, 0.7703, 0.0001], ["Si", 0.7943, 0.4813, 0.9957], ["O", 0.5949, 0.0764, 0.6492], ["Ca", 0.2017, 0.9919, 0.6026], ["Si", 0.6395, 0.6607, 0.7438], ["Ca", 0.4943, 0.0377, 0.9296], ["O", 0.9686, 0.4271, 0.6837], ["O", 0.2942, 0.0783, 0.8433], ["O", 0.4313, 0.55, 0.8516], ["O", 0.2537, 0.6227, 0.7892], ["Ca", 0.4229, 0.7076, 0.905], ["Ca", 0.9738, 0.2703, 0.4702], ["O", 0.7749, 0.5258, 0.5161], ["O", 0.5671, 0.0873, 0.524], ["O", 0.2024, 0.2469, 0.7973], ["O", 0.0423, 0.5768, 0.5467], ["O", 0.0392, 0.7457, 0.9537], ["Ca", 0.2735, 0.4763, 0.574], ["O", 0.3432, 0.071, 0.7632], ["O", 0.4611, 0.5457, 0.5977], ["O", 0.2325, 0.6532, 0.9094], ["O", 0.198, 0.2084, 0.5883], ["O", 0.992, 0.6419, 0.6458], ["O", 0.6155, 0.1047, 0.9907], ["O", 0.2544, 0.687, 0.5601], ["O", 0.1225, 0.4491, 0.6231], ["Si", 0.7051, 0.0963, 0.6834], ["O", 0.3021, 0.3014, 0.447], ["Ca", 0.8485, 0.5869, 0.8595], ["O", 0.8599, 0.1229, 0.8764], ["O", 0.5467, 0.7314, 0.9581], ["Ca", 0.1883, 0.1725, 0.9101], ["O", 0.6524, 0.4952, 0.649], ["O", 0.02, 0.5599, 0.8991], ["Ca", 0.9457, 0.373, 0.9201], ["O", 0.1736, 0.5664, 0.6935], ["Si", 0.9581, 0.0076, 0.6734], ["O", 0.3449, 0.1057, 0.49], ["Ca", 0.8452, 0.8396, 0.7483], ["O", 0.4891, 0.255, 0.9539], ["O", 0.0579, 0.7992, 0.5892], ["O", 0.8434, 0.9623, 0.8005], ["O", 0.0894, 0.0476, 0.541], ["Si", 0.4937, 0.9578, 0.6438], ["O", 0.2226, 0.8477, 0.8254], ["O", 0.7711, 0.2892, 0.4554], ["O", 0.3976, 0.3263, 0.5238], ["O", 0.4524, 0.2358, 0.8098], ["Ca", 0.0803, 0.5523, 0.754], ["Si", 0.0474, 0.7795, 0.6378], ["O", 0.6388, 0.5193, 0.7601], ["O", 0.9944, 0.0121, 0.4561], ["O", 0.8874, 0.3609, 0.9882], ["Ca", 0.7442, 0.7386, 0.936], ["O", 0.0511, 0.7523, 0.7796], ["O", 0.3899, 0.8825, 0.9865], ["O", 0.4042, 0.8915, 0.5179], ["O", 0.7106, 0.2095, 0.818], ["Ca", 0.4512, 0.7596, 0.573], ["Si", 0.0697, 0.518, 0.6626], ["Ca", 0.6014, 0.3998, 0.502], ["O", 0.9336, 0.8672, 0.6546], ["O", 0.9751, 0.0022, 0.7211], ["O", 0.3138, 0.3391, 0.9036], ["O", 0.6576, 0.7732, 0.7752], ["Ca", 0.9362, 0.9811, 0.925], ["Si", 0.5996, 0.4926, 0.6038], ["O", 0.9878, 0.4592, 0.4467], ["Si", 0.2027, 0.7628, 0.785], ["Ca", 0.4456, 0.5385, 0.7851], ["Ca", 0.5139, 0.1817, 0.5797], ["Ca", 0.474, 0.7357, 0.47], ["Ca", 0.8939, 0.4605, 0.5705], ["O", 0.575, 0.674, 0.5241], ["O", 0.9496, 0.2274, 0.8088], ["O", 0.4101, 0.0033, 0.6059], ["Ca", 0.7277, 0.7127, 0.6473], ["O", 0.128, 0.9699, 0.8847], ["O", 0.1648, 0.2592, 0.5091], ["O", 0.6236, 0.3689, 0.5772], ["O", 0.2838, 0.0658, 0.9566], ["O", 0.9796, 0.271, 0.5585], ["O", 0.6294, 0.6554, 0.4184], ["Ca", 0.2178, 0.4945, 0.8629], ["O", 0.499, 0.6848, 0.7264], ["O", 0.3432, 0.4162, 0.9793], ["O", 0.5093, 0.9624, 0.4538], ["O", 0.7138, 0.9645, 0.9428], ["O", 0.697, 0.9861, 0.7163], ["O", 0.13, 0.5325, 0.9696], ["Ca", 0.3275, 0.7161, 0.6902], ["Ca", 0.9973, 0.8853, 0.8354], ["Ca", 0.5024, 0.9064, 0.7455], ["O", 0.176, 0.824, 0.656], ["O", 0.81, 0.758, 0.5354], ["O", 0.2688, 0.8248, 0.7466], ["Ca", 0.1981, 0.9354, 0.4888], ["O", 0.4111, 0.9376, 0.6839], ["O", 0.0252, 0.1972, 0.9556], ["Si", 0.0782, 0.3034, 0.8206], ["O", 0.5832, 0.3621, 0.8601], ["O", 0.7048, 0.601, 0.5859], ["O", 0.3776, 0.8984, 0.8872], ["O", 0.716, 0.2258, 0.7064], ["Si", 0.1058, 0.1931, 0.5506], ["O", 0.0824, 0.0689, 0.6547], ["O", 0.8396, 0.0878, 0.6579], ["O", 0.4991, 0.4829, 0.9231], ["O", 0.6262, 0.1362, 0.4177], ["O", 0.8565, 0.8161, 0.88], ["O", 0.7556, 0.6681, 0.7117], ["O", 0.1239, 0.6341, 0.4188], ["Si", 0.4078, 0.3731, 0.9381], ["Si", 0.3102, 0.2537, 0.4935], ["Si", 0.4667, 0.0139, 0.4994], ["O", 0.8398, 0.3721, 0.8632], ["Ca", 0.8981, 0.9122, 0.5059], ["O", 0.1287, 0.1549, 0.4193], ["Ca", 0.0395, 0.2619, 0.6341], ["O", 0.5621, 0.8302, 0.631], ["O", 0.0664, 0.4442, 0.8071], ["O", 0.4929, 0.5052, 0.4543], ["Ca", 0.2158, 0.9951, 0.714], ["Si", 0.1095, 0.7096, 0.5515], ["O", 0.8734, 0.8718, 0.9843], ["O", 0.0938, 0.3019, 0.8683], ["Si", 0.55, 0.4974, 0.8767], ["O", 0.7888, 0.5383, 0.9516], ["Ca", 0.8261, 0.122, 0.7618], ["Ca", 0.9397, 0.6313, 0.4851], ["Si", 0.3239, 0.1545, 0.8021], ["Si", 0.8402, 0.2354, 0.8457], ["Si", 0.5714, 0.2261, 0.8409], ["Ca", 0.7254, 0.9662, 0.8546], ["O", 0.0722, 0.7871, 0.5113], ["O", 0.2884, 0.7973, 0.4453], ["O", 0.6528, 0.6033, 0.8774], ["O", 0.8258, 0.7804, 0.4484], ["Ca", 0.744, 0.4325, 0.7038], ["Si", 0.1059, 0.6283, 0.9321], ["Si", 0.2594, 0.9425, 0.8628], ["Si", 0.714, 0.6482, 0.5378], ["O", 0.5636, 0.1098, 0.8697]]}, "structure_after_r2scan": {"lattice_angstrom": [[10.88, 0.0, 0.0], [0.0, 10.88, 0.0], [0.0, 0.0, 33.37]], "sites_fractional": [["Si", 0.0202, 0.0261, 0.4084], ["Si", 0.2325, 0.2375, 0.4046], ["Si", 0.0255, 0.5145, 0.4045], ["Si", 0.2235, 0.7293, 0.4064], ["Si", 0.5252, 0.0184, 0.408], ["Si", 0.7221, 0.2365, 0.4111], ["Si", 0.5272, 0.5251, 0.41], ["Si", 0.7421, 0.7343, 0.4085], ["Si", 0.1317, 0.3779, 0.3637], ["Si", 0.376, 0.121, 0.3687], ["Si", 0.1217, 0.8774, 0.3676], ["Si", 0.3766, 0.6253, 0.3688], ["Si", 0.626, 0.3794, 0.3685], ["Si", 0.872, 0.131, 0.3697], ["Si", 0.6321, 0.8759, 0.3681], ["Si", 0.8754, 0.621, 0.3669], ["Si", 0.9986, 0.2508, 0.3263], ["Si", 0.2502, 0.9989, 0.3265], ["Si", 0.9972, 0.7513, 0.3263], ["Si", 0.2567, 0.504, 0.3251], ["Si", 0.4992, 0.2518, 0.3274], ["Si", 0.7526, 0.0028, 0.3267], ["Si", 0.5007, 0.7524, 0.3272], ["Si", 0.7509, 0.4985, 0.3258], ["Si", 0.125, 0.125, 0.2853], ["Si", 0.375, 0.375, 0.2853], ["Si", 0.125, 0.625, 0.2853], ["Si", 0.375, 0.875, 0.2853], ["Si", 0.625, 0.125, 0.2853], ["Si", 0.875, 0.375, 0.2853], ["Si", 0.625, 0.625, 0.2853], ["Si", 0.875, 0.875, 0.2853], ["Si", 0.0, 0.0, 0.2445], ["Si", 0.25, 0.25, 0.2445], ["Si", 0.0, 0.5, 0.2445], ["Si", 0.25, 0.75, 0.2445], ["Si", 0.5, 0.0, 0.2445], ["Si", 0.75, 0.25, 0.2445], ["Si", 0.5, 0.5, 0.2445], ["Si", 0.75, 0.75, 0.2445], ["Si", 0.125, 0.375, 0.2038], ["Si", 0.375, 0.125, 0.2038], ["Si", 0.125, 0.875, 0.2038], ["Si", 0.375, 0.625, 0.2038], ["Si", 0.625, 0.375, 0.2038], ["Si", 0.875, 0.125, 0.2038], ["Si", 0.625, 0.875, 0.2038], ["Si", 0.875, 0.625, 0.2038], ["Si", 0.0, 0.25, 0.163], ["Si", 0.25, 0.0, 0.163], ["Si", 0.0, 0.75, 0.163], ["Si", 0.25, 0.5, 0.163], ["Si", 0.5, 0.25, 0.163], ["Si", 0.75, 0.0, 0.163], ["Si", 0.5, 0.75, 0.163], ["Si", 0.75, 0.5, 0.163], ["Si", 0.125, 0.125, 0.1223], ["Si", 0.375, 0.375, 0.1223], ["Si", 0.125, 0.625, 0.1223], ["Si", 0.375, 0.875, 0.1223], ["Si", 0.625, 0.125, 0.1223], ["Si", 0.875, 0.375, 0.1223], ["Si", 0.625, 0.625, 0.1223], ["Si", 0.875, 0.875, 0.1223], ["Si", 0.9986, 0.0004, 0.0799], ["Si", 0.2497, 0.2475, 0.0835], ["Si", 0.0021, 0.4961, 0.0816], ["Si", 0.2478, 0.7535, 0.0815], ["Si", 0.5035, 0.9972, 0.0826], ["Si", 0.7476, 0.2519, 0.0796], ["Si", 0.4998, 0.5012, 0.0787], ["Si", 0.7564, 0.7426, 0.0806], ["Si", 0.1162, 0.3558, 0.0428], ["Si", 0.3782, 0.1287, 0.0445], ["Si", 0.1315, 0.8823, 0.0387], ["Si", 0.3642, 0.6267, 0.0398], ["Si", 0.6312, 0.3826, 0.035], ["Si", 0.861, 0.113, 0.0384], ["Si", 0.626, 0.8657, 0.0422], ["Si", 0.8869, 0.6214, 0.0381], ["Si", 0.9769, 0.2458, 0.9997], ["Si", 0.2832, 0.9916, 0.001], ["Si", 0.9926, 0.7729, 0.9991], ["Si", 0.2356, 0.4862, 0.0055], ["Si", 0.5177, 0.2276, 0.0023], ["Si", 0.7157, 0.0044, 0.9964], ["Si", 0.4795, 0.7686, 0.0012], ["Si", 0.7892, 0.4796, 0.9936], ["O", 0.5619, 0.0606, 0.6535], ["Ca", 0.1727, 0.9718, 0.6016], ["Si", 0.6114, 0.6408, 0.7417], ["Ca", 0.4758, 0.0174, 0.932], ["O", 0.946, 0.4072, 0.6817], ["O", 0.2771, 0.0497, 0.8441], ["O", 0.3955, 0.4936, 0.8443], ["O", 0.2269, 0.6036, 0.7874], ["Ca", 0.4195, 0.6844, 0.9037], ["Ca", 0.9645, 0.2572, 0.4617], ["O", 0.7477, 0.5094, 0.516], ["O", 0.535, 0.1009, 0.5213], ["O", 0.1771, 0.1994, 0.7943], ["O", 0.0228, 0.5605, 0.5464], ["O", 0.0433, 0.7315, 0.9539], ["Ca", 0.247, 0.4713, 0.5717], ["O", 0.3301, 0.037, 0.7635], ["O", 0.4326, 0.5393, 0.5977], ["O", 0.2239, 0.6338, 0.9057], ["O", 0.1789, 0.1852, 0.5869], ["O", 0.9675, 0.6217, 0.6445], ["O", 0.6033, 0.1075, 0.9939], ["O", 0.2287, 0.683, 0.56], ["O", 0.1085, 0.4334, 0.6235], ["Si", 0.676, 0.0776, 0.6856], ["O", 0.2743, 0.2971, 0.4482], ["Ca", 0.8044, 0.5711, 0.8799], ["O", 0.8414, 0.1147, 0.8781], ["O", 0.535, 0.7341, 0.9576], ["Ca", 0.1782, 0.1478, 0.9087], ["O", 0.6228, 0.4789, 0.6477], ["O", 0.0102, 0.5361, 0.9028], ["Ca", 0.9444, 0.3405, 0.9155], ["O", 0.1462, 0.5504, 0.6943], ["Si", 0.9284, 0.9871, 0.6729], ["O", 0.3136, 0.0969, 0.4895], ["Ca", 0.8202, 0.8169, 0.7499], ["O", 0.4735, 0.2445, 0.9541], ["O", 0.0258, 0.7825, 0.5879], ["O", 0.8265, 0.9379, 0.8033], ["O", 0.0576, 0.0309, 0.5413], ["Si", 0.4637, 0.9445, 0.644], ["O", 0.1984, 0.823, 0.8256], ["O", 0.7608, 0.281, 0.4556], ["O", 0.3577, 0.3164, 0.5259], ["O", 0.4305, 0.205, 0.8107], ["Ca", 0.0506, 0.5317, 0.7539], ["Si", 0.0179, 0.7607, 0.6364], ["O", 0.6075, 0.4977, 0.7562], ["O", 0.9871, 0.9961, 0.4548], ["O", 0.8844, 0.3612, 0.9841], ["Ca", 0.7412, 0.7563, 0.949], ["O", 0.0228, 0.7301, 0.7808], ["O", 0.3891, 0.8861, 0.9904], ["O", 0.3896, 0.8894, 0.5178], ["O", 0.6881, 0.1859, 0.8193], ["Ca", 0.4268, 0.7524, 0.5718], ["Si", 0.0474, 0.5006, 0.662], ["Ca", 0.5885, 0.3666, 0.5002], ["O", 0.9047, 0.8467, 0.6539], ["O", 0.9472, 0.9791, 0.7207], ["O", 0.2782, 0.326, 0.9103], ["O", 0.6297, 0.7511, 0.774], ["Ca", 0.9246, 0.9832, 0.9278], ["Si", 0.5691, 0.4802, 0.6025], ["O", 0.9763, 0.4531, 0.4457], ["Si", 0.1745, 0.7422, 0.784], ["Ca", 0.4113, 0.5119, 0.7788], ["Ca", 0.4557, 0.1822, 0.5768], ["Ca", 0.4646, 0.7341, 0.4685], ["Ca", 0.87, 0.4467, 0.5698], ["O", 0.5518, 0.6692, 0.5242], ["O", 0.9241, 0.2097, 0.8079], ["O", 0.3807, 0.9929, 0.6064], ["Ca", 0.6959, 0.6966, 0.6465], ["O", 0.1077, 0.9456, 0.8854], ["O", 0.1298, 0.2436, 0.5089], ["O", 0.5859, 0.3559, 0.5759], ["O", 0.2722, 0.0549, 0.9578], ["O", 0.957, 0.2553, 0.5647], ["O", 0.6198, 0.6467, 0.4202], ["Ca", 0.1936, 0.4707, 0.8609], ["O", 0.4716, 0.6677, 0.7241], ["O", 0.3463, 0.41, 0.9838], ["O", 0.4896, 0.9625, 0.453], ["O", 0.7113, 0.9695, 0.9481], ["O", 0.6701, 0.9689, 0.7193], ["O", 0.1363, 0.5249, 0.9711], ["Ca", 0.2987, 0.7002, 0.6883], ["Ca", 0.9733, 0.848, 0.8391], ["Ca", 0.4782, 0.8846, 0.7445], ["O", 0.1464, 0.806, 0.6545], ["O", 0.7897, 0.7398, 0.5346], ["O", 0.2348, 0.805, 0.7451], ["Ca", 0.1762, 0.9203, 0.4883], ["O", 0.3791, 0.9175, 0.6834], ["O", 0.017, 0.1839, 0.9566], ["Si", 0.0623, 0.2705, 0.8177], ["O", 0.5593, 0.3243, 0.8651], ["O", 0.6776, 0.5855, 0.5851], ["O", 0.3559, 0.8734, 0.8887], ["O", 0.6918, 0.207, 0.7084], ["Si", 0.0773, 0.1756, 0.5512], ["O", 0.0515, 0.0503, 0.6542], ["O", 0.8067, 0.0639, 0.6591], ["O", 0.4689, 0.4683, 0.9195], ["O", 0.6183, 0.1301, 0.4192], ["O", 0.828, 0.7986, 0.8866], ["O", 0.729, 0.6506, 0.7105], ["O", 0.1185, 0.6263, 0.4191], ["Si", 0.3859, 0.3605, 0.94], ["Si", 0.2761, 0.2439, 0.4939], ["Si", 0.4424, 0.0137, 0.498], ["O", 0.8202, 0.3585, 0.8629], ["Ca", 0.8779, 0.8985, 0.504], ["O", 0.1173, 0.1451, 0.418], ["Ca", 0.0221, 0.2468, 0.6333], ["O", 0.5337, 0.8185, 0.6306], ["O", 0.0671, 0.4097, 0.8033], ["O", 0.4895, 0.4832, 0.4542], ["Ca", 0.1899, 0.9761, 0.7135], ["Si", 0.0833, 0.6967, 0.5504], ["O", 0.8859, 0.8685, 0.9856], ["O", 0.0784, 0.2701, 0.8655], ["Si", 0.5138, 0.4641, 0.8719], ["O", 0.7689, 0.5422, 0.9502], ["Ca", 0.8039, 0.0969, 0.7625], ["Ca", 0.9129, 0.6163, 0.4843], ["Si", 0.3054, 0.1201, 0.8018], ["Si", 0.8182, 0.2217, 0.8455], ["Si", 0.5485, 0.195, 0.8419], ["Ca", 0.7103, 0.9499, 0.8571], ["O", 0.0476, 0.7719, 0.51], ["O", 0.2766, 0.7879, 0.447], ["O", 0.605, 0.5789, 0.8696], ["O", 0.8092, 0.7741, 0.4494], ["Ca", 0.7182, 0.4128, 0.7019], ["Si", 0.1038, 0.6109, 0.9322], ["Si", 0.2382, 0.9144, 0.8634], ["Si", 0.689, 0.6338, 0.5371], ["O", 0.542, 0.0765, 0.8698]]}, "definitions": "The barrier for holes is the channel's valence edge less the insulator's, and that for electrons is the insulator's conduction edge less the channel's. By our own rule, the glass's valence edge passes over one filled level for every 20 anions, which in oxides usually puts it 0.2 to 0.7 eV under the highest, and with nitrogen can put it further. Its conduction edge passes over up to as many empty levels that are spread over fewer than ten atoms.", "run_times": ["r²SCAN and HSE06 on the channel's crystal in our DFT code (8 atoms): 26 s on 16 vCPUs (Intel Xeon).", "melt, quench and vibrations of the glass with PET-MAD, 6 runs (113 atoms): 1,828 to 2,548 s each on 4 vCPUs (AMD EPYC).", "r²SCAN relaxation of the glass in our DFT code, 6 runs (113 atoms): 233 to 663 s each on 16 vCPUs (AMD EPYC, Intel Xeon).", "levels of the glass in our DFT code, once with HSE06 and twice with dielectric-dependent PBE0, 6 runs (113 atoms): 206 to 513 s each on 16 vCPUs (AMD EPYC, Intel Xeon).", "melt and quench of the insulator on the channel with PET-MAD, 10 runs (229 atoms): 479 to 1,027 s each on 16 vCPUs (Intel Xeon).", "r²SCAN relaxation of the stack in our DFT code, 10 runs (229 atoms): 150 to 307 s each on 16 vCPUs (AMD EPYC, Intel Xeon)."]}